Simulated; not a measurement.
{"formula": "BiAlO3", "space_group": "R-3", "property": "lattice thermal conductivity", "of": {"temperature_K": 300}, "method": {"name": "the phonons' Boltzmann equation with three-phonon, four-phonon and isotope scattering, and wave-like tunnelling between branches, on forces from r²SCAN+rVV10", "program": "The DFT code, phono3py 4.13 and FourPhonon 1.3, with our own scripts for the force constants", "known_error": "In our test of r²SCAN+rVV10 near 300 K on 14 crystals of layers or chains, and none of molecules, it was typically a factor of 1.4 from the measured value, and mostly too high."}, "notes": ["The conductivity is a mean over directions, for the perfect lattice as it is at 0 K, whether or not that survives to this temperature.", "The force constants were fitted to the forces in 142 randomly displaced supercells, with Born charges found by perturbation theory with r²SCAN.", "Across weak bonds the value is the least sure: in three layered crystals, other random supercells moved it by 11 to 24%, and the ratio of the best direction to the worst by up to 37%.", "The strongest bonds set the cubic forces' share, which says little of a loosely held atom.", "The carriers' medians are weighted by the heat that each mode carries, and that of the free path needn't be the product of the other two. These medians follow whichever modes still carry the heat, so more scattering can raise them.", "The carriers' speed along a direction is only its part that way, and the figures that name no direction are of the mean.", "Branches are counted from the lowest at each wavevector.", "The phonons' mesh has 1,089 wavevectors, and a listed mode's share of the heat is that of all its equivalent wavevectors together. The modes nearest Γ also stand for the longer waves that the mesh misses, so their shares, and those of the lowest frequencies, depend on the mesh.", "Tunnelling between branches is in the conductivity, and is left out of the shares of the heat and of the medians.", "The crystal is taken as perfectly ordered, and any mixing of its elements on one kind of site, as in a solid solution, would usually lower the conductivity, and greatly if their masses differ widely.", "Wavevectors q are in the reciprocal axes of the conventional cell.", "The vibrations are calculated without spin–orbit coupling, which can shift them with such heavy atoms.", "The remaining notes are on the crystal's structure and ground state.", "Without spin–orbit coupling, a wide gap in r²SCAN+rVV10 of an oxide of Bi is typically within about 10% of the measured edge of absorption."], "caution": "Some of these results are doubtful; see the notes after them.", "values": {"conductivity_W_per_m_K": 13, "conductivity_by_axis_W_per_m_K": {"a": 18, "b": 18, "c": 3.3}, "isotopically_pure_conductivity_W_per_m_K": 13, "conductivity_in_100_nm_grains_W_per_m_K": 6.8, "conductivity_by_axis_within_one_100_nm_grain_W_per_m_K": {"a": 9.5, "b": 9.5, "c": 1.3}, "frequency_below_which_heat_is_carried_in_100_nm_grains_cm-1": {"50%": 69, "90%": 317}, "percent_of_heat_by_the_lowest_three_branches_in_100_nm_grains": 64, "lattice_thermal_diffusivity_mm2_per_s": 6.3, "isochoric_heat_capacity_MJ_per_m3_K": 2.14, "heat_carriers": {"median_free_path_nm": 91, "median_speed_km_per_s": 2.7, "median_lifetime_ps": 32, "percent_of_heat_capacity_that_carries_half_the_heat": 1.0}, "heat_carriers_along_the_best_direction": {"median_speed_km_per_s": 2.2, "median_lifetime_ps": 28, "percent_of_heat_capacity_that_carries_half_the_heat": 0.77}, "heat_carriers_along_the_worst_direction": {"median_speed_km_per_s": 1.9, "median_lifetime_ps": 140, "percent_of_heat_capacity_that_carries_half_the_heat": 0.03}, "frequency_below_which_heat_is_carried_cm-1": {"50%": 45, "90%": 266}, "percent_of_heat_by_frequency_cm-1": {"0 to 50": 57, "50 to 100": 22, "100 to 150": 4, "150 to 200": 4, "200 to 250": 1, "250 to 300": 3, "300 to 350": 4, "over 350": 4}, "percent_of_heat_by_branch": {"1": 19, "2": 25, "3": 37, "4": 1, "5": 1, "6": 1, "7 to 30": 17}, "modes_that_carry_the_most_heat": [{"branch": 3, "at": "q = (1/11, 0, 0)", "equivalent_wavevectors": 6, "frequency_cm-1": 39, "speed_km_per_s": 5.2, "lifetime_ps": 110, "percent_of_heat": 7.7}, {"branch": 2, "at": "q = (1/11, 0, 0)", "equivalent_wavevectors": 6, "frequency_cm-1": 24, "speed_km_per_s": 3.3, "lifetime_ps": 160, "percent_of_heat": 4.4}, {"branch": 3, "at": "q = (0, 1/11, 1/3)", "equivalent_wavevectors": 6, "frequency_cm-1": 40, "speed_km_per_s": 4.9, "lifetime_ps": 80, "percent_of_heat": 4.0}, {"branch": 3, "at": "q = (1/11, 0, 1/3)", "equivalent_wavevectors": 6, "frequency_cm-1": 42, "speed_km_per_s": 5.0, "lifetime_ps": 75, "percent_of_heat": 3.9}, {"branch": 3, "at": "q = (0, 0, 1/3)", "equivalent_wavevectors": 2, "frequency_cm-1": 11, "speed_km_per_s": 1.9, "lifetime_ps": 1200, "percent_of_heat": 3.1}, {"branch": 2, "at": "q = (1/11, 0, 1/3)", "equivalent_wavevectors": 6, "frequency_cm-1": 24, "speed_km_per_s": 3.0, "lifetime_ps": 140, "percent_of_heat": 2.6}, {"branch": 2, "at": "q = (0, 1/11, 1/3)", "equivalent_wavevectors": 6, "frequency_cm-1": 27, "speed_km_per_s": 3.2, "lifetime_ps": 120, "percent_of_heat": 2.5}, {"branch": 3, "at": "q = (0, 1/11, 2/3)", "equivalent_wavevectors": 6, "frequency_cm-1": 43, "speed_km_per_s": 4.3, "lifetime_ps": 48, "percent_of_heat": 1.4}], "heat_capacity_weighted_anharmonic_linewidth_percent_of_frequency": 1.2, "cubic_forces_at_classical_thermal_displacements_percent_of_harmonic": 14, "four_phonon_percent_of_heat_carrying_phonons_scattering": 2, "tunnelling_percent_of_conductivity": 2}, "structure": {"cell": {"a": 4.976, "c": 19.699}, "sites": [["Bi", "6c", 0, 0, 0.1037], ["Al", "6c", 0, 0, 0.3335], ["O", "18f", 0.0002, 0.3655, 0.9472]], "relaxed_in": "r²SCAN+rVV10", "starting_structure": "a calculated one from the Open Quantum Materials Database"}, "ground_state": {"method": "r²SCAN+rVV10", "program": "dft", "energy_above_hull_meV_per_atom": 64, "magnetic_order": "none"}, "notes_on_the_results": {"notes": ["The conductivity would be 2% higher without four-phonon scattering, and 8% lower in the relaxation-time approximation.", "Our own correction for the longest sound waves, which phono3py's mesh samples poorly, gives 13% of the conductivity.", "The grains' walls are taken to scatter every phonon. The conductivity in grains includes 0.21 W/(m K) of tunnelling, which was calculated again with the walls' scattering added to the modes' widths. The values by axis within one grain include tunnelling.", "By the fitted force constants, the lowest optical mode at Γ is 111 cm⁻¹, moving the atoms mostly perpendicular to c, with 96% of its kinetic energy on Bi; and the lowest mode of the waves that double the cell, at q = (0, 0, 3/2), is 34 cm⁻¹, moving the atoms mostly perpendicular to c, with 73% of its kinetic energy on Bi and 17% on O. Under 40 cm⁻¹ the fit can be off by tens of cm⁻¹, and can hide a weak instability. A mode can be low because its atoms are heavy, so these shares needn't show which atom is held most loosely.", "A separate calculation of its harmonic spectrum, by frozen waves, found no imaginary mode at its own wavevectors.", "The remaining notes are on the crystal's structure and ground state.", "Another structure of this formula, a measured one (COD 4002369) in space group R3c, lies 34 meV per atom below the crystal."]}, "run_times": {"this_property": ["Drawing of randomly displaced supercells: 2 s on 4 vCPUs (AMD EPYC).", "r²SCAN+rVV10 single point, 98 runs: from 6 s (30 atoms, 6 k-points) to 27 s (40 atoms, 2×2×2 k-mesh) on 4 vCPUs, summing to 22 min.", "r²SCAN+rVV10 single point, 48 runs (50 atoms): from 4 s to 12 s (both of those: 6 k-points) on 16 vCPUs, summing to 6.0 min.", "r²SCAN DFPT permittivity and Born charges with their ground state (10 atoms, 81 k-points, further k-points of its own for the field's response): 9 s on 16 vCPUs (AMD EPYC).", "phono3py and FourPhonon, phonon Boltzmann transport with three-phonon scattering and randomly sampled four-phonon processes, after a fit of force constants to given forces (10 atoms, 1,089 three-phonon q-points): 3.9 min on 16 vCPUs (Intel Xeon).", "Together these used 4.1 vCPU-hours."]}}